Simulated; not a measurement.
{"property": "core-level binding energies and their shifts (XPS)", "surface": "bare Co(0001)", "species": "What this step leaves on the surface.", "step": "Further dissociation, on bare Co(0001): first MoO₂Cl₂ dissociates at its bond to Cl; and in this step the fragment gives Cl to the face", "equation": "MoO₂Cl* → MoO₂* + Cl*", "notation": "A star marks what is bound to the surface.", "molecules": ["MoO₂Cl₂, dichlorodioxomolybdenum"], "structure_from": "r²SCAN+rVV10 in our DFT code relaxed it, after a search with a learned potential. In that functional the step's energy is +0.51 eV, where a negative one is downhill. That doesn't show that the step occurs, and the product may have lower forms.", "series": ["Core levels after a step on several surfaces: first MoO₂Cl₂ dissociates at its bond to Cl; and in this step the fragment gives Cl to the face, changing the surface", "Core levels after a step on bare Co(0001): first a precursor of Mo dissociates at its bond to Cl; and in this step the fragment gives Cl to the face, changing the rest of the precursor", "Core levels after a step on bare Co(0001): MoO₂Cl₂ loses one Cl after another, the first as it arrives from the gas, changing the number of ligands already lost"], "slab": "The slab was cut from the bulk crystal, with 4 atomic layers. The lowest 2 are held at the bulk's places. Here its cell has 64 Co, Mo, 2 O and 2 Cl in all, on 0.84 nm², which makes 1.19 of the added species per nm².", "definition": "A binding energy is the energy that takes one electron out of that atom's core shell, with the other electrons relaxed and the nuclei held, as in the main line of an X-ray photoelectron spectrum (XPS). It counts from the Fermi level. For a shift from a gas, the clean face's work function is added. A shift is this line less the other, so that a positive one is a higher binding energy. Its initial-state part is the change in the depth of the shell's Kohn–Sham level without a hole, and its final-state part is the rest, which is negative where the hole is better screened. Satellites, multiplets and vibrations are left out.", "method": "Plane-wave PAW DFT in VASP 6.6.1, in r²SCAN, RPBE and PBEsol, all on that one structure, with a cutoff of 450 eV, real-space projectors, Gaussian smearing of 0.15 eV, a shifted 3×3 mesh, and the Coulomb kernel cut off across the vacuum. The PAW files are Co, Mo_sv, O and Cl_GW. Each energy is the difference of two self-consistent total energies, with and without the hole (ΔSCF). The hole is spherical and has no spin, and the rest of the core is frozen. The runs are spin-polarised, with a free moment. The electron goes to the Fermi level. Our own classical correction, for a charge and its mirror image with the calculated dipole, takes out the repulsion of the hole's periodic images. Charges are Bader's, from critic2, and count the hole's own. They're only a rough guide to a shift, since a hole makes its atom's basin swell, and the border between two atoms of one element moves easily. So a species' gain of Bader electrons overstates what the hole draws from the slab, most of all where its atom is bonded to the surface. A bond here is a distance within about 0.4 Å of the sum of two covalent radii.", "scale": "The calculation gives only differences, so each functional is made to match one measured line of each element, which no shift depends on: Mo 3d5/2 at 227.9 eV from the Fermi level in molybdenum (as given by the X-Ray Data Booklet); Cl 2p3/2 at 207.39 eV in HCl gas (as given by Beach, 1985); O 1s at 539.9 eV in H2O gas (as given by Ozaki et al., 2016); Co 2p3/2 at 778.06 eV from the Fermi level in CoTe₂ (as given by Shelke et al., 2025).", "known_errors": "Our lab check was on faces of metals, clean and with atoms or small molecules. r²SCAN missed 19 measured shifts of the substrate's own top atoms by 0.07 eV on average, or 20% of their mean size (RPBE by 0.06 eV and PBEsol by 0.06 eV), and by 0.1 at most, and had the right sign in 15 of the 15 of 0.2 eV or more. It missed 34 binding energies by 0.20 eV on average, or 0.05% (RPBE by 0.26 eV and PBEsol by 0.27 eV), and by 0.7 at most. In a change of those from one species or surface to another it missed by 0.29 eV, or 23% of the changes' mean size. That met our own marks. It had no case like this one, with such a species on this sort of substrate, so these values' errors may be larger. A transition metal's own line in a compound is less sure: r²SCAN missed 6 measured shifts of Ti, Cr, Fe and Co between gases by 0.45 eV on average, or 18% (HSE06 by 0.30 eV). The scale of Mo and Co is set in a metallic crystal, and carries over to other materials less well. On such scales r²SCAN's binding energies of gases were off from measurements by -0.1 to +0.1 eV for Sn, -1.2 to -0.3 eV for Ti, -1.1 to -0.3 eV for Cr, +0.3 to +0.4 eV for Fe and +0.2 to +0.9 eV for Co (at most 0.3%), and no other element was tested. A distance between such a line and another element's has that error too, and shifts between like compounds should be surer. On the molecules by which we chose the PAW files, r²SCAN's shifts differed on average from those of all-electron PySCF, whose whole core relaxes, by 0.17 eV for Mo (3%; 4 molecules; 0.04 eV in the final-state part alone), 0.09 eV for Cl (3%; 7 molecules; 0.03 eV in the final-state part alone), 0.03 eV for O (2%; 8 molecules; 0.05 eV in the final-state part alone) and 0.04 eV for Co (5%; 2 molecules; 0.17 eV in the final-state part alone). In tests on Al, Cu or Ru, a line moved by 0.02 eV on average and 0.07 at most with the holes twice as far apart, at the same coverage (6 holes, in PBEsol); by 0.01 eV on average and 0.02 at most with a finer k-mesh (6 holes, in PBEsol); by 0.04 eV on average and 0.14 at most with a cutoff of 600 eV and exact projectors (6 holes, in r²SCAN). At the top of a tall species the holes' distance moved one by 0.11 eV. No thicker slab of a metal was tested. No shift of a surface species from a free molecule was checked against measurements, and such a one also has the error of the face's vacuum level. The lines are for this coverage, and include the field of the species in the other cells. In three PBEsol tests outside metals, a quarter of the coverage moved a line by 0.14 to 0.37 eV, or 14 to 27% of the species' change to the vacuum level. A line also depends on its structure: bonds 0.02 Å shorter moved one molecule's Hf 4f by 0.22 eV.", "not_calculated": "The lines of 1 further sort of atom in or beside the species.", "substrate": {"about": "Its own lines are of a hole in a supercell of 36 atoms of the bulk crystal, at the slab's calculated lattice. The scales' crystals have lattices of their own, so even a pure metal's line can differ a little from the one that sets its scale.", "binding_energy_eV": {"Co 2p3/2": {"r²SCAN": 778.42, "RPBE": 778.29, "PBEsol": 778.35}}, "clean_face's_work_function_eV": {"r²SCAN": 5.01, "RPBE": 4.78, "PBEsol": 5.1}, "work_function_with_the_species_in_r²SCAN_eV": 5.44}, "lines": [{"line": "Mo 3d5/2", "atom": "Mo1", "which_is": "Mo in MoO2, bonded to 2 O, and to 3 Co of the surface", "atoms_like_it_with_itself": 1, "bond_lengths_ang": {"O": [1.69, 1.92], "surface Co": [2.34, 2.56, 2.77]}, "height_over_the_clean_face's_outermost_heavy_atom_ang": 2.0, "binding_energy_eV": {"r²SCAN": 228.46, "RPBE": 228.43, "PBEsol": 228.45}, "shifts": [{"from": "free MoO2Cl2's Mo bonded to 2 O and 2 Cl", "eV": {"r²SCAN": -6.14, "RPBE": -5.94, "PBEsol": -5.58}, "initial-state_part_in_r²SCAN_eV": -2.16, "final-state_part_in_r²SCAN_eV": -3.98}], "in_r²SCAN": {"bader_charge_without_and_with_the_hole_e": [1.51, 1.11], "species'_gain_of_bader_electrons_with_the_hole": 1.21, "moment_without_and_with_the_hole_muB": [-0.09, 0.66], "correction_for_the_hole's_images_already_included_eV": 0.0}}, {"line": "Cl 2p3/2", "atom": "Cl2", "which_is": "Cl, bonded to 3 Co of the surface", "atoms_like_it_with_itself": 2, "bond_lengths_ang": {"surface Co": [2.32, 2.34, 2.34]}, "height_over_the_clean_face's_outermost_heavy_atom_ang": 1.9, "binding_energy_eV": {"r²SCAN": 198.6, "RPBE": 198.68, "PBEsol": 198.69}, "shifts": [{"from": "free MoO2Cl2's Cl bonded to Mo", "eV": {"r²SCAN": -2.93, "RPBE": -2.96, "PBEsol": -2.77}, "initial-state_part_in_r²SCAN_eV": -0.08, "final-state_part_in_r²SCAN_eV": -2.85}], "in_r²SCAN": {"bader_charge_without_and_with_the_hole_e": [-0.53, -0.03], "species'_gain_of_bader_electrons_with_the_hole": 0.58, "range_of_the_like_atoms'_initial-state_shifts_from_this_one_eV": [0.0, 0.08], "correction_for_the_hole's_images_already_included_eV": -0.01}}, {"line": "O 1s", "atom": "O3", "which_is": "O in MoO2, bonded to Mo, and to 3 Co of the surface", "atoms_like_it_with_itself": 1, "bond_lengths_ang": {"Mo": [1.92], "surface Co": [1.99, 2.04, 2.08]}, "height_over_the_clean_face's_outermost_heavy_atom_ang": 1.4, "binding_energy_eV": {"r²SCAN": 530.31, "RPBE": 530.47, "PBEsol": 530.7}, "shifts": [{"from": "free MoO2Cl2's O bonded to Mo", "eV": {"r²SCAN": -3.07, "RPBE": -3.0, "PBEsol": -2.66}, "initial-state_part_in_r²SCAN_eV": -0.12, "final-state_part_in_r²SCAN_eV": -2.95}], "in_r²SCAN": {"bader_charge_without_and_with_the_hole_e": [-1.08, -0.75], "species'_gain_of_bader_electrons_with_the_hole": 0.78, "correction_for_the_hole's_images_already_included_eV": 0.0}}, {"line": "O 1s", "atom": "O4", "which_is": "O in MoO2, bonded to Mo", "atoms_like_it_with_itself": 1, "bond_lengths_ang": {"Mo": [1.69]}, "height_over_the_clean_face's_outermost_heavy_atom_ang": 3.4, "binding_energy_eV": {"r²SCAN": 529.33, "RPBE": 529.43, "PBEsol": 529.57}, "shifts": [{"from": "free MoO2Cl2's O bonded to Mo", "eV": {"r²SCAN": -4.05, "RPBE": -4.04, "PBEsol": -3.79}, "initial-state_part_in_r²SCAN_eV": -1.13, "final-state_part_in_r²SCAN_eV": -2.92}], "in_r²SCAN": {"bader_charge_without_and_with_the_hole_e": [-0.82, -0.6], "species'_gain_of_bader_electrons_with_the_hole": 0.98, "correction_for_the_hole's_images_already_included_eV": -0.02}}, {"line": "Co 2p3/2", "atom": "Co5", "which_is": "surface Co bonded to 9 Co, and to Cl and Mo of the species", "atoms_like_it_with_itself": 1, "bond_lengths_ang": {"Co": "2.38 to 2.63", "species Cl": [2.37], "species Mo": [2.77]}, "height_over_the_clean_face's_outermost_heavy_atom_ang": 0.3, "doubt": "The atom has a moment, so its measured line is split by the hole's spin, and this is only about the mean of those parts.", "binding_energy_eV": {"r²SCAN": 778.29, "RPBE": 778.1, "PBEsol": 778.15}, "shifts": [{"from": "the substrate's own line", "eV": {"r²SCAN": -0.13, "RPBE": -0.2, "PBEsol": -0.2}, "initial-state_part_in_r²SCAN_eV": -0.11, "final-state_part_in_r²SCAN_eV": -0.02}], "in_r²SCAN": {"bader_charge_without_and_with_the_hole_e": [0.08, -0.02], "moment_without_and_with_the_hole_muB": [1.83, 0.44], "correction_for_the_hole's_images_already_included_eV": 0.0}}, {"line": "Co 2p3/2", "atom": "Co6", "which_is": "surface Co bonded to 9 Co, and to O and Mo of the species", "atoms_like_it_with_itself": 1, "bond_lengths_ang": {"Co": "2.33 to 2.64", "species O": [2.08], "species Mo": [2.56]}, "height_over_the_clean_face's_outermost_heavy_atom_ang": -0.1, "doubt": "The atom has a moment, so its measured line is split by the hole's spin, and this is only about the mean of those parts.", "binding_energy_eV": {"r²SCAN": 778.41, "RPBE": 778.21, "PBEsol": 778.26}, "shifts": [{"from": "the substrate's own line", "eV": {"r²SCAN": -0.01, "RPBE": -0.08, "PBEsol": -0.09}, "initial-state_part_in_r²SCAN_eV": -0.02, "final-state_part_in_r²SCAN_eV": 0.01}], "in_r²SCAN": {"bader_charge_without_and_with_the_hole_e": [0.06, -0.06], "moment_without_and_with_the_hole_muB": [1.82, 0.48], "correction_for_the_hole's_images_already_included_eV": 0.0}}, {"line": "Co 2p3/2", "atom": "Co7", "which_is": "surface Co bonded to 9 Co, and to Cl of the species", "atoms_like_it_with_itself": 5, "bond_lengths_ang": {"Co": "2.35 to 2.55", "species Cl": [2.34]}, "height_over_the_clean_face's_outermost_heavy_atom_ang": 0.1, "doubt": "The atom has a moment, so its measured line is split by the hole's spin, and this is only about the mean of those parts.", "binding_energy_eV": {"r²SCAN": 778.32, "RPBE": 778.11, "PBEsol": 778.16}, "shifts": [{"from": "the substrate's own line", "eV": {"r²SCAN": -0.1, "RPBE": -0.18, "PBEsol": -0.19}, "initial-state_part_in_r²SCAN_eV": -0.12, "final-state_part_in_r²SCAN_eV": 0.02}], "in_r²SCAN": {"bader_charge_without_and_with_the_hole_e": [0.16, 0.02], "moment_without_and_with_the_hole_muB": [1.89, 0.54], "range_of_the_like_atoms'_initial-state_shifts_from_this_one_eV": [-0.04, 0.02], "correction_for_the_hole's_images_already_included_eV": 0.0}}, {"line": "Co 2p3/2", "atom": "Co8", "which_is": "surface Co bonded to 9 Co, and to Mo of the species", "atoms_like_it_with_itself": 1, "bond_lengths_ang": {"Co": "2.34 to 2.64", "species Mo": [2.34]}, "height_over_the_clean_face's_outermost_heavy_atom_ang": -0.1, "doubt": "The atom has a moment, so its measured line is split by the hole's spin, and this is only about the mean of those parts.", "binding_energy_eV": {"r²SCAN": 778.57, "RPBE": 778.4, "PBEsol": 778.44}, "shifts": [{"from": "the substrate's own line", "eV": {"r²SCAN": 0.16, "RPBE": 0.11, "PBEsol": 0.09}, "initial-state_part_in_r²SCAN_eV": 0.03, "final-state_part_in_r²SCAN_eV": 0.13}], "in_r²SCAN": {"bader_charge_without_and_with_the_hole_e": [-0.22, -0.29], "moment_without_and_with_the_hole_muB": [1.57, 0.35], "correction_for_the_hole's_images_already_included_eV": 0.0}}], "agreement_of_the_functionals": {"shifts_whose_sign_they_agree_on": 5, "shifts_whose_sign_they_disagree_on": 0, "other_shifts_within_0.1_eV_of_zero_in_one_or_more": 3, "their_mean_span": "0.21 eV, or 10% of the shifts' mean size"}, "clean_face's_top_atoms'_binding_energies_in_r²SCAN_eV": ["Co bonded to 9 Co, 0.0 Å deep: 778.28", "Co bonded to 12 Co, 1.9 Å deep: 778.47"], "structure": {"about": "In Å, with z along the outward normal. The atoms with lines are numbered, and the rest of the species and the slab's nearest atoms follow.", "cell_ang": [[9.853, 0.0, 0.0], [-4.927, 8.533, 0.0], [0.0, 0.0, 20.0]], "atoms": ["Mo1 0.00 0.00 0.00", "Cl2 -3.13 3.63 -0.08", "O3 1.74 -0.62 -0.52", "O4 -0.55 0.67 1.44", "Co5 -1.77 -1.31 -1.68", "Co6 0.58 -1.44 -2.03", "Co7 -1.84 2.91 -1.89", "Co8 -0.66 0.89 -2.06", "Cl -3.32 -0.60 -0.02", "Co 1.81 0.83 -1.89", "Co 3.06 -1.35 -1.89", "Co -4.37 -1.36 -1.92", "Co -3.10 5.05 -1.93", "Co 0.60 -2.79 -3.94", "Co -1.91 1.52 -3.94", "Co 0.62 1.51 -3.92", "Co -4.39 2.92 -1.92", "Co -0.68 -3.46 -2.00", "Co -3.10 0.80 -1.93", "Co -0.66 -0.63 -3.89", "Co 1.83 -0.61 -3.90", "Co 0.59 2.94 -1.97", "Co -0.66 3.63 -3.90", "Co -3.11 3.64 -3.86", "Co -0.62 5.07 -2.01", "Co -3.10 -3.49 -1.98", "Co -1.88 -2.73 -3.87", "Co -3.10 -0.62 -3.84", "Co -5.57 0.81 -2.01", "Co -1.89 5.79 -3.87", "Co -4.34 1.51 -3.89"]}, "run_times": ["the ground state of a slab in VASP, in PBEsol and then RPBE and then r²SCAN (69 atoms): 3,800 s on 16 vCPUs (AMD EPYC).", "a core hole of a slab in VASP, in PBEsol and then RPBE and then r²SCAN, 8 runs (69 atoms): 3,893 to 8,954 s each on 16 vCPUs (AMD EPYC, Intel Xeon)."]}